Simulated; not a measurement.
{"formula": "NbOCl3", "space_group": "P-42_1m", "property": "phonon spectrum", "method": {"name": "harmonic phonons by finite displacements in r²SCAN+rVV10", "program": "The DFT code for the forces and phonopy 4.13 for the interpolation, with our own scripts for the force constants and sums", "known_error": "In our tests of r²SCAN on insulators without moments, the highest optical frequency at Γ, without any longitudinal shift, was typically 1.3% from the measured one (91 crystals) and the entropy at 298 K 1.2% (62), with nine in ten within about 6 and 4%, but one soft polar mode was 30% too low."}, "notes": ["The force constants are from frozen waves at 6 distinct wavevectors, on a superlattice that is at least 7 Å across.", "The LO–TO splitting is from Born charges and ε∞ found by perturbation theory with r²SCAN.", "The optical frequencies at Γ are without the shift of the longitudinal modes.", "The sums over the modes are given whether or not the crystal survives to each temperature, and leave out anharmonicity and thermal expansion.", "An instability between the calculated wavevectors could be missed, as could a weak one to a uniform strain.", "The Debye temperature is that of a Debye spectrum with the same mean frequency, and can lie far from the usual one, which rests on the sound waves.", "The dispersion's lines are in the reciprocal axes of the conventional cell, and run from Γ up to the wave that doubles the primitive cell. A point with * is interpolated, which is least sure for the lowest branches, and can make a real mode imaginary. At ζ = 0 the longitudinal modes have their shift for that direction. On a superlattice under 10 Å across, a low mode with * can be off by half or more, as one was in our test of HfVGe.", "The remaining notes are on the crystal's structure and ground state.", "The gap of a halide in r²SCAN+rVV10 is typically 25 to 35% too narrow, by our tests."], "caution": "Some of these results are doubtful; see the notes after them.", "structure": {"cell": {"a": 10.84, "c": 3.879}, "sites": [["Nb", "4e", 0.1276, 0.6276, 0.2025], ["O", "4e", 0.1154, 0.6154, 0.746], ["Cl", "4e", 0.3939, 0.8939, 0.7393], ["Cl", "8f", 0.107, 0.8363, 0.2532]], "relaxed_in": "r²SCAN+rVV10", "starting_structure": "a measured one from the Crystallography Open Database"}, "values": {"has_imaginary_modes": false, "highest_frequency_cm-1": 941, "optical_frequencies_at_gamma_cm-1": [26, 42, 48, 48, 60, 66, 66, 70, 89, 89, 93, 101, 106, 108, 116, 116, 119, 125, 129, 131, 131, 132, 135, 138, 138, 148, 148, 158, 160, 197, 199, 233, 233, 273, 273, 283, 284, 285, 285, 285, 286, 287, 287, 297, 300, 382, 395, 395, 417, 419, 419, 422, 426, 646, 646, 649, 649], "highest_longitudinal_frequency_at_gamma_cm-1": 869, "frequencies_at_zone_boundary_cm-1": {"X": [25, 25, 29, 29, 36, 36, 51, 51, 66, 66, 80, 80, 89, 89, 108, 108, 110, 110, 118, 118, 126, 126, 131, 131, 134, 134, 138, 138, 148, 148, 159, 159, 197, 197, 234, 234, 278, 278, 284, 284, 285, 285, 286, 286, 291, 291, 300, 300, 392, 392, 402, 402, 422, 422, 441, 441, 647, 647, 649, 649], "M": [29, 29, 31, 31, 42, 42, 43, 43, 64, 64, 84, 84, 88, 88, 106, 106, 112, 112, 116, 116, 126, 126, 131, 131, 133, 133, 138, 138, 149, 149, 159, 159, 197, 197, 233, 233, 272, 272, 284, 284, 285, 285, 286, 286, 289, 289, 299, 299, 387, 387, 399, 399, 423, 423, 446, 446, 647, 647, 649, 649], "Z": [52, 52, 61, 62, 63, 63, 68, 68, 74, 74, 85, 89, 93, 93, 93, 93, 112, 112, 116, 119, 125, 125, 130, 130, 144, 144, 153, 154, 227, 227, 233, 233, 234, 234, 260, 261, 283, 283, 291, 291, 292, 293, 297, 297, 333, 333, 341, 341, 388, 389, 397, 397, 400, 400, 407, 407, 923, 923, 939, 940], "R": [54, 54, 58, 58, 67, 67, 70, 70, 76, 76, 83, 83, 88, 88, 97, 97, 110, 110, 119, 119, 126, 126, 131, 131, 144, 144, 153, 153, 227, 227, 233, 233, 234, 234, 260, 260, 283, 283, 291, 291, 292, 292, 297, 297, 333, 333, 341, 341, 388, 388, 397, 397, 400, 400, 407, 407, 923, 923, 939, 939], "A": [56, 56, 63, 63, 64, 64, 66, 66, 72, 72, 80, 80, 96, 96, 98, 98, 110, 110, 114, 114, 124, 124, 134, 134, 144, 144, 153, 153, 228, 228, 233, 233, 234, 234, 260, 260, 283, 283, 291, 291, 292, 292, 297, 297, 334, 334, 340, 340, 387, 387, 397, 397, 401, 401, 407, 407, 924, 924, 939, 939]}, "dispersion_cm-1": {"(ζ, 0, 0)": {"ζ = 0": [0, 0, 0, 26, 42, 48, 48, 60, 66, 66, 70, 89, 89, 93, 101, 106, 108, 116, 116, 119, 125, 129, 131, 131, 132, 135, 138, 139, 148, 148, 158, 160, 197, 199, 233, 235, 273, 283, 284, 284, 285, 285, 285, 286, 287, 297, 300, 301, 382, 395, 406, 417, 419, 422, 426, 445, 646, 647, 649, 649], "ζ = 1/4*": [14, 15, 19, 29, 39, 45, 48, 57, 66, 66, 73, 85, 88, 92, 104, 107, 108, 114, 117, 119, 125, 128, 131, 131, 133, 134, 138, 138, 148, 148, 159, 160, 197, 198, 233, 235, 274, 282, 284, 284, 285, 285, 285, 286, 288, 295, 300, 300, 385, 395, 403, 409, 420, 423, 434, 444, 646, 647, 649, 649], "ζ = 1/2": [25, 25, 29, 29, 36, 36, 51, 51, 66, 66, 80, 80, 89, 89, 108, 108, 110, 110, 118, 118, 126, 126, 131, 131, 134, 134, 138, 138, 148, 148, 159, 159, 197, 197, 234, 234, 278, 278, 284, 284, 285, 285, 286, 286, 291, 291, 300, 300, 392, 392, 402, 402, 422, 422, 441, 441, 647, 647, 649, 649]}, "(ζ, ζ, 0)": {"ζ = 0": [0, 0, 0, 26, 42, 48, 48, 60, 66, 66, 70, 89, 89, 93, 101, 106, 108, 116, 116, 119, 125, 129, 131, 131, 132, 135, 138, 139, 148, 148, 158, 160, 197, 199, 233, 235, 273, 283, 284, 284, 285, 285, 285, 286, 287, 297, 300, 301, 382, 395, 406, 417, 419, 422, 426, 445, 646, 647, 649, 649], "ζ = 1/4*": [19, 20, 27, 32, 36, 40, 47, 54, 65, 66, 76, 86, 86, 91, 104, 108, 109, 114, 116, 119, 125, 127, 131, 131, 133, 134, 138, 138, 148, 148, 159, 160, 196, 198, 233, 235, 273, 280, 284, 284, 285, 285, 285, 286, 288, 293, 299, 300, 387, 395, 396, 407, 421, 423, 439, 446, 646, 647, 649, 649], "ζ = 1/2": [29, 29, 31, 31, 42, 42, 43, 43, 64, 64, 84, 84, 88, 88, 106, 106, 112, 112, 116, 116, 126, 126, 131, 131, 133, 133, 138, 138, 149, 149, 159, 159, 197, 197, 233, 233, 272, 272, 284, 284, 285, 285, 286, 286, 289, 289, 299, 299, 387, 387, 399, 399, 423, 423, 446, 446, 647, 647, 649, 649]}, "(0, 0, ζ)": {"ζ = 0": [0, 0, 0, 26, 42, 48, 48, 60, 66, 66, 70, 89, 89, 93, 101, 106, 108, 116, 116, 119, 125, 129, 131, 131, 132, 135, 138, 138, 148, 148, 160, 179, 197, 199, 233, 233, 273, 273, 283, 285, 285, 285, 285, 286, 287, 287, 297, 302, 382, 395, 395, 417, 419, 419, 423, 426, 646, 646, 649, 869], "ζ = 1/4*": [42, 42, 47, 47, 51, 56, 76, 77, 83, 83, 84, 90, 102, 102, 102, 106, 109, 111, 111, 114, 123, 126, 126, 130, 142, 142, 147, 153, 208, 208, 215, 216, 219, 234, 234, 242, 276, 276, 283, 286, 288, 288, 288, 288, 293, 293, 309, 313, 382, 392, 392, 407, 408, 408, 409, 409, 814, 814, 833, 911], "ζ = 1/2": [52, 52, 61, 62, 63, 63, 68, 68, 74, 74, 85, 89, 93, 93, 93, 93, 112, 112, 116, 119, 125, 125, 130, 130, 144, 144, 153, 154, 227, 227, 233, 233, 234, 234, 260, 261, 283, 283, 291, 291, 292, 293, 297, 297, 333, 333, 341, 341, 388, 389, 397, 397, 400, 400, 407, 407, 923, 923, 939, 940]}}, "density_of_states": {"bin_width_cm-1": 50, "percent_of_modes": [6, 19, 21, 5, 9, 17, 4, 6, 7, 0, 0, 0, 0, 1, 1, 1, 1, 1, 2]}, "mean_frequency_cm-1": 240, "mean_frequency_by_element_cm-1": {"Nb": 221, "O": 426, "Cl": 185}, "debye_temperature_of_the_mean_frequency_K": 461, "widest_gap_cm-1": 200, "branch_groups": [{"branches": 36, "range_cm-1": [0, 261], "kinetic_energy_percent": {"Cl": 74, "Nb": 20}}, {"branches": 12, "range_cm-1": [269, 341], "kinetic_energy_percent": {"O": 54, "Cl": 29, "Nb": 16}}, {"branches": 8, "range_cm-1": [382, 446], "kinetic_energy_percent": {"Cl": 71, "Nb": 29}}, {"branches": 4, "range_cm-1": [646, 941], "kinetic_energy_percent": {"O": 90}}], "zero_point_energy_meV_per_atom": 44.7, "vibrational_free_energy_meV_per_atom": {"50 K": 44, "100 K": 40, "200 K": 23, "298 K": -5, "600 K": -128, "1000 K": -348}, "vibrational_entropy_J_per_K_mol_atoms": {"50 K": 4.1, "100 K": 11.0, "200 K": 22.3, "298 K": 30.5, "600 K": 46.6, "1000 K": 59.0}, "isochoric_heat_capacity_J_per_K_mol_atoms": {"50 K": 6.9, "100 K": 13.1, "200 K": 19.3, "298 K": 21.7, "600 K": 23.9, "1000 K": 24.5}, "isochoric_specific_heat_at_298_K_J_per_g_K": 0.503, "mean_on_site_force_constant_N_per_m": {"Nb": 422, "O": 241, "Cl": 101}, "rms_displacement_along_one_axis_at_298_K_Å": {"Nb": 0.114, "O": 0.135, "Cl": 0.149}, "rms_displacement_along_one_axis_at_0_K_Å": {"Nb": 0.041, "O": 0.065, "Cl": 0.063}, "rms_displacement_by_axis_at_298_K_Å": {"Nb": {"c": 0.074, "perpendicular to c": 0.129}, "O": {"c": 0.078, "perpendicular to c": 0.156}, "Cl": {"c": 0.156, "perpendicular to c": 0.145}}}, "measured": ["Measured on NbOCl3 (P42/mnm): heat capacity 119.82 J/(mol K) (298 K).", "Measured on NbOCl3 (P42/mnm): heat capacity 120 J/(mol K) (298 K).", "Measured on NbOCl3 (P42/mnm): standard entropy 38 cal/(mol K) (298 K).", "Measured on NbOCl3 (P42/mnm): standard entropy 142 J/(mol K) (298 K).", "Measured on NbOCl3 (P42/mnm): standard entropy 34 cal/(mol K) (298 K)."], "ground_state": {"method": "r²SCAN+rVV10", "program": "dft", "energy_above_hull_meV_per_atom": 0, "magnetic_order": "none"}, "notes_on_the_results": {"notes": ["The zone's boundary is listed only where a wave doubles the cell. The softest mode there has 48% of its kinetic energy on Cl and 43% on Nb, and moves the atoms mostly perpendicular to c.", "The displacements are rough, since they rest on long waves that slide layers, chains or molecules past one another."]}, "run_times": {"this_property": ["r²SCAN+rVV10 single point (20 atoms, 32 k-points): 20 s on 4 vCPUs (AMD EPYC).", "r²SCAN+rVV10 single point, 75 runs: from 9 s (20 atoms, 32 k-points) to 23 s (40 atoms, 16 k-points) on 16 vCPUs (AMD EPYC), summing to 20 min.", "r²SCAN DFPT permittivity and Born charges with their ground state (20 atoms, 24 k-points, further k-points of its own for the field's response): 27 s on 16 vCPUs (AMD EPYC).", "phonopy, phonon spectrum and thermal properties from given force constants (20 atoms): 3 s on 4 vCPUs (AMD EPYC).", "phonopy, phonon density of states from given force constants (20 atoms): 2 s on 4 vCPUs (AMD EPYC).", "phonopy, phonon dispersion from given force constants (20 atoms): 3 s on 4 vCPUs (AMD EPYC).", "Together these used 5.5 vCPU-hours."]}}